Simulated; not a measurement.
{"formula": "CaCu3MnRu3O12", "space_group": "R-3", "property": "relaxed structure and formation energy", "method": {"name": "r²SCAN+U (U = 1.7 eV on Mn)", "program": "dft", "known_error": "On oxides and halides with a U in our tests, it missed measured formation enthalpies by 0.03 eV per atom and volumes by 1% on average. Its competing phases and elements may have used any of our builds. Put on one zero, their energies agreed within 0.13 meV per atom in nine of ten, but about one magnetic run in fifty ended in another state."}, "notes": ["A learned potential took the relaxation's first steps, and DFT finished it. No distortion of lower symmetry was looked for, except any that an order of spins or orbitals brings, so the crystal may be unstable against one.", "The hull is built from a list of measured and predicted phases of these elements, in the same method. Most of those were relaxed by a learned potential and then loosely by DFT, which in a few left the potential's cell as it was.", "The energies of the metals with a U, and of O₂, F₂ and Cl₂, each have a shift that is fitted to measured formation enthalpies.", "The states at the Fermi level are averaged over about 0.1 eV.", "A label such as O1 counts that element's sites, in the structure's order.", "Our list of phases has no other structure of this formula, so none was compared.", "The relaxed crystal is itself among the listed phases, one from the Materials Project.", "r²SCAN binds monovalent Cu in oxides too weakly against divalent Cu and the metal, by about 0.1 eV for each Cu atom in our test against measurement. So it makes Cu₂O unstable against CuO and Cu, though the real one is stable.", "The calculation leaves out spin–orbit coupling, which is strong on Ru, and can change or remove the moments, and with them the order and any gap.", "r²SCAN+U can choose the wrong magnetic order, or give one to a crystal that really has none."], "caution": "Some of these results are doubtful; see the notes after them.", "values": {"formation_energy_eV_per_atom": -1.467, "energy_above_hull_meV_per_atom": 11, "band_gap_eV": 0.0, "states_at_fermi_level_per_eV_per_atom": 0.28, "unenhanced_sommerfeld_coefficient_mJ_per_K2_per_mol_of_atoms": 0.66, "density_g_per_cm3": 6.36, "volume_Å3_per_atom": 10.19, "magnetic_order": "ferrimagnetic", "kind_of_order_is_decided_in_this_method": false, "net_moment_μB_per_formula_unit": 0.0, "dimensions_of_bonding": 3, "is_polar": false, "nearest_neighbours_Å": {"Cu–O": 1.91, "Ru–O": 1.95, "Mn–O": 2.03, "Ca–O": 2.6}, "neighbours": {"Ca": "12 O (6 at 2.60 and 6 at 2.62 Å) [CaO₁₂ icosahedron]", "Cu": "4 O (2 at 1.91 and 2 at 1.92 Å) [CuO₄ square, angles 84 to 96°]", "Mn": "6 O at 2.03 Å [MnO₆ octahedron]", "Ru": "6 O (2 at 1.95 and 4 at 1.99 Å) [RuO₆ octahedron]", "O1": "1 Cu at 1.91 Å, 1 Ru at 1.95 Å, 1 Mn at 2.03 Å and 1 Ca at 2.62 Å", "O2": "1 Cu at 1.92 Å, 2 Ru at 1.99 Å and 1 Ca at 2.60 Å"}, "shortest_distances_of_other_pairs_Å": {"Ca–Ru": 3.21, "Cu–Mn": 3.21, "Cu–Ru": 3.21, "Ca–Mn": 3.22, "Ca–Cu": 3.71, "Cu–Cu": 3.71, "Mn–Ru": 3.71, "Ru–Ru": 3.71}, "lowest_mixture_of_other_formulas": [{"formula": "RuO2", "space_group": "P4_2/mnm", "share_of_atoms": 0.412, "formation_energy_eV_per_atom": -1.292, "structure_is_from": "the Materials Project"}, {"formula": "CuO", "space_group": "C2/c", "share_of_atoms": 0.3, "formation_energy_eV_per_atom": -0.845, "structure_is_from": "the Materials Project"}, {"formula": "Ca2Mn3O8", "space_group": "C2/m", "share_of_atoms": 0.163, "formation_energy_eV_per_atom": -2.432, "structure_is_from": "the Materials Project"}, {"formula": "Ca2MnRuO6", "space_group": "P2_1/c", "share_of_atoms": 0.125, "formation_energy_eV_per_atom": -2.373, "structure_is_from": "the Materials Project"}], "energy_above_that_mixture_meV_per_atom": 11}, "structure": {"cell": {"a": 10.477, "c": 6.431}, "sites": [["Ca", "3a", 0, 0, 0], ["Cu", "9e", 0.5, 0, 0], ["Mn", "3b", 0, 0, 0.5], ["Ru", "9d", 0.5, 0, 0.5], ["O", "18f", 0.0145, 0.1642, 0.6832], ["O", "18f", 0.0451, 0.2618, 0.0899]], "relaxed_in": "r²SCAN+U (U = 1.7 eV on Mn)", "before_relaxation": {"source": "a calculated one from the Materials Project", "space_group": "R-3", "cell": {"a": 10.605, "c": 6.537}, "sites": [["Ca", "3a", 0, 0, 0], ["Cu", "9e", 0.5, 0, 0], ["Mn", "3b", 0, 0, 0.5], ["Ru", "9d", 0.5, 0, 0.5], ["O", "18f", 0.014, 0.1661, 0.6888], ["O", "18f", 0.0463, 0.2623, 0.0917]]}}, "notes_on_the_results": {"notes": ["Through its 12 O, Ca shares faces with 2 Mn and 6 Ru, and edges with 6 Cu. Through its 4 O, Cu shares edges with 2 Ca, and corners with 2 Mn and 6 Ru. Through its 6 O, Mn shares faces with 2 Ca, and corners with 6 Cu and 6 Ru. Through its 6 O, Ru shares faces with 2 Ca, and corners with 6 Cu, 2 Mn and 4 Ru (Ru–O–Ru 138°).", "The formation energy is relative to fcc Ca, fcc Cu, Mn's fitted energy, hcp Ru and O₂'s fitted energy.", "Occupations of the d shells' natural orbitals, out of 1 for each spin, with U = 1.7 eV on Mn: Mn, majority 0.99 × 3, 0.79 × 2 and minority 0.17 × 2, 0.08, 0.06 × 2.", "The electrons with a U may settle in several states, and this is the lowest that a search found in this cell.", "The crystal comes out as a metal with its U, which suits insulators: a U favours moments, and an order of charges or orbitals that would open a gap can be missed."]}, "run_times": {"relaxation_and_ground_state": ["The learned potential PET-OMat, first guess at the structure, which DFT may not use (20 atoms): 13 s on 4 vCPUs (AMD EPYC).", "r²SCAN+U single point (20 atoms, 54 k-points, spin-polarised): 73 s on 4 vCPUs (Intel Xeon).", "r²SCAN+U single point, 20 runs (spin-polarised, light settings): from 27 s (20 atoms, 150 k-points) to 6.7 min (40 atoms, 90 k-points) on 16 vCPUs, summing to 41 min.", "r²SCAN+U search for the lowest filling of the orbitals, 3 runs (20 atoms, spin-polarised, light settings): from 33 s (18 k-points) to 4.5 min (3×3×3 k-mesh) on 4 vCPUs (Intel Xeon), summing to 6.6 min.", "r²SCAN+U single point, 11 runs (20 atoms, spin-polarised): from 16 s (3×3×3 k-mesh, light settings) to 80 s (54 k-points) on 4 vCPUs (Intel Xeon), summing to 7.3 min.", "r²SCAN+U single point, 32 runs (spin-polarised): from 10 s (20 atoms, 4×4×4 k-mesh) to 2.7 min (40 atoms, 90 k-points, light settings) on 16 vCPUs, summing to 25 min.", "r²SCAN+U relaxation, 7 runs (spin-polarised): from 66 s (20 atoms, 8×8×8 k-mesh, 2 steps) to 15 min (40 atoms, 100 k-points, 12 steps) on 16 vCPUs, summing to 31 min.", "r²SCAN+U single point with band energies, 2 runs (20 atoms, 8×8×8 k-mesh, spin-polarised): 41 s (bands at 9 k-points) and 2.1 min (bands at 504 k-points) on 16 vCPUs.", "Together these used 28 vCPU-hours."]}}